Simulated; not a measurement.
{"formula": "Nb2MoO8", "space_group": "P1", "property": "point defect", "of": {"defect": "interstitial Mo"}, "method": {"name": "HSE06 supercell at one k-point, with the atoms held where r²SCAN left them after a search in PBEsol, and corrected for its size", "program": "VASP 6.6.1, with our DFT code for the band gap and the permittivities, and pydefect 0.10.1 for the correction"}, "notes": ["Charges from +6 to +2 were calculated, in a supercell of 88 atoms whose images lie 11.1 Å apart. There, at one mean-value k-point, away from Γ, VASP relaxed 14 defect structures with PBEsol, and then, with r²SCAN, the best at each charge that the defect held. A relaxation stops, often at its first step in the second functional, once it is predicted to gain under 4 meV more in the first or 8 meV in the second, and that gain is counted. One that runs out of steps may have up to 50 meV left. The size correction (after Kumagai and Oba) uses a static permittivity of 11 to 36 by axis.", "VASP then ran HSE06 on five of the defect's structures and on the perfect cell, with the atoms held. Those are the states that were stable in r²SCAN or might become so, with any other spin that lay lowest in PBEsol but that neither of the two could hold, and the hybrid hasn't tested any other charge. The valence-band top is the perfect cell's highest level, moved by r²SCAN's step from its k-point to the true top, and the gap of 3.3 eV is HSE06's by our DFT code.", "Each charge's spin was chosen at a k-point that splits degenerate levels, and in PBEsol unless another came close there, so a higher one may be the true one. Only its likeliest places were calculated, so a lower one may have been missed. Only the nearest neighbours are listed, so longer bonds may be left out.", "In such a compound of Mo and Nb, HSE06's gap may be too wide as well as too narrow, and the levels' depths err with it.", "The remaining notes are on the crystal's structure and ground state.", "The gap in r²SCAN is typically 20 to 30% too narrow, by our tests."], "caution": "Some of these results are doubtful; see the notes after them.", "values": {"host_band_gap_eV": 3.29, "stable_charges": null, "transition_levels": [{"charges": "+6/+5", "above_valence_band_eV": 1.54, "below_conduction_band_eV": 1.75}, {"charges": "+5/+4", "above_valence_band_eV": 1.93, "below_conduction_band_eV": 1.37}, {"charges": "+4/+2", "above_valence_band_eV": 2.81, "below_conduction_band_eV": 0.49}, {"charges": "+2/+1", "above_valence_band_eV": null, "below_conduction_band_eV": null}, {"charges": "+1/0", "above_valence_band_eV": null, "below_conduction_band_eV": null}]}, "structure": {"cell": {"a": 3.855, "b": 3.982, "c": 10.274, "alpha": 89.59, "beta": 79.19, "gamma": 89.85}, "sites": [["Nb", "1a", 0, 0, 0], ["Nb", "1a", 0.3686, 0.1323, 0.2625], ["Mo", "1a", 0.2764, 0.1532, 0.6317], ["O", "1a", 0.1059, 0.0658, 0.8135], ["O", "1a", 0.238, 0.5828, 0.6315], ["O", "1a", 0.2877, 0.0742, 0.4492], ["O", "1a", 0.3681, 0.5784, 0.2603], ["O", "1a", 0.4761, 0.0607, 0.0486], ["O", "1a", 0.7226, 0.0939, 0.6315], ["O", "1a", 0.8936, 0.072, 0.2135], ["O", "1a", 0.9983, 0.5542, 0.0014]], "relaxed_in": "r²SCAN", "starting_structure": "a calculated one from the Alexandria database"}, "ground_state": {"method": "r²SCAN", "program": "our DFT code", "energy_above_hull_meV_per_atom": 14, "magnetic_order": "none"}, "notes_on_the_results": {"notes": ["The study in r²SCAN has these doubts. Whether a charge more negative than +1 is stable isn't known, since that turns on an energy that this method can't give. The hybrid ran only on its structures, so a level beside a charge of 0 isn't settled here either.", "As the Fermi level rises through the gap, the defect's charge seems to go from +6 to +5, then +4, then +2, then +1, then 0. (+6/+5) lies 1.54 eV above the valence-band top and 1.75 eV below the conduction-band bottom. (+5/+4) lies 1.93 eV above the valence-band top and 1.37 eV below the conduction-band bottom. (+4/+2) lies 2.81 eV above the valence-band top and 0.49 eV below the conduction-band bottom. It takes more than one electron at once (negative U), and there the charge +3 lies 0.12 eV higher. (+2/+1) isn't settled: at a charge of +1, its electron might trap itself in so polar a crystal, and no distortion that would trap it was calculated. (+1/0) isn't settled: at a charge of +1, its electron might trap itself in so polar a crystal, and no distortion that would trap it was calculated. It isn't known whether the defect can turn negative.", "Counting from the valence-band top, the study from r²SCAN's energies, in the same gap, has (+6/+5) at 1.69 eV; (+5/+4) at 2.27 eV; (+4/+3) at 2.83 eV; (+3/+1) not settled; (+1/0) not settled. Not all of that study's levels are settled.", "At a charge of +4, it has 5 O at 1.67 to 2.01 Å, and one O atom has moved 2.0 Å towards it. At a charge of +5, with one unpaired electron and 85% of the atoms' spin on one Mo, it has 5 O at 1.75 to 2.04 Å, and one O atom has moved 1.3 Å towards it. At a charge of +2, it has 5 O at 1.71 to 2.03 Å, and one O atom has moved 1.6 Å towards it. At a charge of +6, it has 5 O at 1.75 to 1.95 Å, and one O atom has moved 1.6 Å towards it.", "At a charge of +2, HSE06 leaves a force of 1.9 eV/Å, net of any in the perfect cell, on an atom, so that state might gain up to some tenths of an eV by relaxing.", "Where Mo has a partly filled d or f shell, its levels are less sure, since its structures and spins come from semilocal functionals, and a hybrid too can misplace such a shell. At a charge of +6 the correction for the cell's size is 2.9 eV. It takes the charge as a point, and hasn't been tested here at so high a charge, so what rests on that state is less sure than usual."], "on_the_method": {"known_error": "This sort of defect wasn't checked systematically, but donors' levels deeper than 0.1 eV were 0.3 eV from measured ones on average, and anion vacancies' 0.5 eV."}}, "run_times": {"this_property": ["Our DFT code, r²SCAN single point (11 atoms, 60 k-points): 9 s on 4 vCPUs (AMD EPYC).", "Our DFT code, HSE06 single point with band energies (11 atoms, 60 k-points, bands at 4 k-points): 82 s on 16 vCPUs (AMD EPYC).", "Our DFT code, r²SCAN single point with band energies (11 atoms, 128 k-points, bands at 4 k-points): 18 s on 4 vCPUs (AMD EPYC).", "Our DFT code, r²SCAN DFPT Γ-point phonons, permittivity and Born charges with their ground state (11 atoms, 112 k-points, further k-points of its own for the field's response): 43 s on 16 vCPUs (AMD EPYC).", "pydefect, finite-size charge corrections, 24 runs: 2 to 4 s each on 4 vCPUs (AMD EPYC), summing to 69 s.", "Its runs, timed or not, include those on the perfect crystal, and the semilocal search for the defect's structures."]}}